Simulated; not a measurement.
{"formula": "Y3MgCu4", "space_group": "R-3m", "property": "electric field gradients and quadrupole couplings", "method": {"name": "r²SCAN", "program": "dft", "known_error": "In our tests on 74 crystals, 83 quadrupole couplings of various elements lay typically 10% from the measured ones, and within 25% four times in five, though small ones can be far off."}, "notes": ["The gradients are for atoms at rest. Vzz is the tensor's principal value of largest size. A coupling is the size of eQVzz/h, for the isotope's tabulated quadrupole moment Q (Stone, IAEA, INDC(NDS)-0833, 2021). A site's number counts its element's sites in the structure's order."], "caution": "Some of these results are doubtful; see the notes after them.", "values": {"sites": {"Y1": {"Vzz_1e21_V_per_m2": -1.27, "asymmetry": 0.0}, "Y2": {"Vzz_1e21_V_per_m2": 1.28, "asymmetry": 0.0}, "Mg": {"Vzz_1e21_V_per_m2": 0.23, "asymmetry": 0.0, "isotope": "25Mg", "quadrupole_coupling_size_MHz": 1.13, "highest_NQR_line_MHz": 0.338}, "Cu1": {"Vzz_1e21_V_per_m2": 1.37, "asymmetry": 0.0, "Vzz_axis": "along c (towards a neighbouring Y)", "isotope": "63Cu", "quadrupole_coupling_size_MHz": 7.29, "highest_NQR_line_MHz": 3.64}, "Cu2": {"Vzz_1e21_V_per_m2": -1.45, "asymmetry": 0.0, "Vzz_axis": "along c (along its bonds to Mg and Y)", "isotope": "63Cu", "quadrupole_coupling_size_MHz": 7.74, "highest_NQR_line_MHz": 3.87}}}, "structure": {"cell": {"a": 4.794, "c": 23.553}, "sites": [["Y", "3a", 0, 0, 0], ["Y", "6c", 0, 0, 0.2448], ["Mg", "3b", 0, 0, 0.5], ["Cu", "6c", 0, 0, 0.1236], ["Cu", "6c", 0, 0, 0.377]], "relaxed_in": "r²SCAN", "starting_structure": "a calculated one from the Alexandria database"}, "ground_state": {"method": "r²SCAN", "program": "dft", "energy_above_hull_meV_per_atom": 52, "magnetic_order": "none"}, "notes_on_the_results": {"notes": ["By Löwdin's projections, Cu1's d orbitals hold 9.73 electrons, and dxy + dx²−y² − (dxz + dyz)/2 − dz² is +0.02, with z along the axis of Vzz; Cu2's d orbitals hold 9.72 electrons, and dxy + dx²−y² − (dxz + dyz)/2 − dz² is −0.01, with z along the axis of Vzz. These counts move charge from anions to cations, so they compare only between sites with like neighbours, and to about 0.03 electron. A positive imbalance makes Vzz more positive, but uneven p orbitals, which aren't counted, often outweigh it.", "At Y1, Y2 and Mg, a coarser mesh of k-points may change the gradient by up to a quarter, or by 0.04 × 10²¹ V/m² where it is small."]}, "run_times": {"this_property": ["r²SCAN single point with electric field gradients, 2 runs (8 atoms): 9 s (1,323 k-points) and 16 s (2,916 k-points) on 16 vCPUs (AMD EPYC).", "r²SCAN single point (8 atoms, 784 k-points): 22 s on 4 vCPUs (AMD EPYC).", "Together these used 8.1 vCPU-minutes."]}}